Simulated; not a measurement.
{"formula": "ZnSe2", "space_group": "Pa-3", "property": "shifts of the vibrations at Γ with pressure", "method": {"name": "harmonic modes at Γ, from force constants by perturbation theory in r²SCAN, in cells with 2% less and more volume, with the shape and atoms relaxed", "program": "The DFT code, with our own scripts for the modes and their slopes", "known_error": "In our tests on 14 insulators without moments, half of 62 measured slopes, all under 10 cm⁻¹ per GPa, were met within 0.4, and nine in ten within 1.1."}, "notes": ["A Grüneisen parameter is −d ln ν/d ln V, and a slope is that times the frequency over the bulk modulus, both at zero pressure and 0 K.", "In our tests, two codes' Grüneisen parameters differed by up to 0.15 for lines above 170 cm⁻¹, and mostly by up to 0.4 for those from 90 to 150, and none under 90 was compared. For a line near 90 cm⁻¹ that pressure softens fast, they were −5.9 and −4.4.", "Polar modes are taken at their transverse frequencies.", "The remaining notes are on the crystal's structure and ground state.", "The gap in r²SCAN is typically 20 to 30% too narrow, by our tests."], "values": {"highest_mode_slope_cm-1_per_GPa": 2.3, "highest_mode_gruneisen_parameter": 0.56, "least_gruneisen_parameter_of_modes_from_50_cm-1": 0.52, "modes": [{"frequency_cm-1": 58, "symmetry": "Tu", "allowed_in": "infrared", "gruneisen_parameter": 2.5, "slope_cm-1_per_GPa": 2.2, "kinetic_energy_and_motion": "Zn 85%, Se 15%"}, {"frequency_cm-1": 67, "symmetry": "Eu", "allowed_in": "neither Raman nor infrared", "gruneisen_parameter": 1.3, "slope_cm-1_per_GPa": 1.3, "kinetic_energy_and_motion": "Zn 73%, Se 27%"}, {"frequency_cm-1": 86, "symmetry": "Au", "allowed_in": "neither Raman nor infrared", "gruneisen_parameter": 1.1, "slope_cm-1_per_GPa": 1.5, "kinetic_energy_and_motion": "Se 54%, Zn 46%"}, {"frequency_cm-1": 92, "symmetry": "Tu", "allowed_in": "infrared", "gruneisen_parameter": 1.2, "slope_cm-1_per_GPa": 1.6, "kinetic_energy_and_motion": "Zn 56%, Se 44%"}, {"frequency_cm-1": 123, "symmetry": "Tu", "allowed_in": "infrared", "gruneisen_parameter": 3.2, "slope_cm-1_per_GPa": 6.0, "kinetic_energy_and_motion": "Zn 54%, Se 46%; stretches Zn–Se"}, {"frequency_cm-1": 130, "symmetry": "Au", "allowed_in": "neither Raman nor infrared", "gruneisen_parameter": 1.7, "slope_cm-1_per_GPa": 3.3, "kinetic_energy_and_motion": "Zn 54%, Se 46%"}, {"frequency_cm-1": 132, "symmetry": "Tg", "allowed_in": "Raman", "gruneisen_parameter": 1.4, "slope_cm-1_per_GPa": 2.9, "kinetic_energy_and_motion": "Se 100%; turns Se₂ groups"}, {"frequency_cm-1": 141, "symmetry": "Tu", "allowed_in": "infrared", "gruneisen_parameter": 2.1, "slope_cm-1_per_GPa": 4.5, "kinetic_energy_and_motion": "Zn 61%, Se 39%; stretches Zn–Se"}, {"frequency_cm-1": 142, "symmetry": "Eu", "allowed_in": "neither Raman nor infrared", "gruneisen_parameter": 3.1, "slope_cm-1_per_GPa": 6.7, "kinetic_energy_and_motion": "Se 73%, Zn 27%; shifts Se₂ groups"}, {"frequency_cm-1": 153, "symmetry": "Eg", "allowed_in": "Raman", "gruneisen_parameter": 1.1, "slope_cm-1_per_GPa": 2.6, "kinetic_energy_and_motion": "Se 100%; turns Se₂ groups"}, {"frequency_cm-1": 155, "symmetry": "Tg", "allowed_in": "Raman", "gruneisen_parameter": 1.3, "slope_cm-1_per_GPa": 3.1, "kinetic_energy_and_motion": "Se 100%; turns Se₂ groups"}, {"frequency_cm-1": 160, "symmetry": "Tu", "allowed_in": "infrared", "gruneisen_parameter": 2.3, "slope_cm-1_per_GPa": 5.6, "kinetic_energy_and_motion": "Se 85%; shifts Se₂ groups"}, {"frequency_cm-1": 271, "symmetry": "Ag", "allowed_in": "Raman", "gruneisen_parameter": 0.52, "slope_cm-1_per_GPa": 2.1, "kinetic_energy_and_motion": "Se 100%; stretches Se–Se"}, {"frequency_cm-1": 274, "symmetry": "Tg", "allowed_in": "Raman", "gruneisen_parameter": 0.56, "slope_cm-1_per_GPa": 2.3, "kinetic_energy_and_motion": "Se 100%; stretches Se–Se"}], "bulk_modulus_GPa": 66}, "structure": {"cell": {"a": 6.307}, "sites": [["Zn", "4a", 0, 0, 0], ["Se", "8c", 0.3917, 0.3917, 0.3917]], "relaxed_in": "r²SCAN", "starting_structure": "a calculated one from the Materials Project"}, "ground_state": {"method": "r²SCAN", "program": "dft", "energy_above_hull_meV_per_atom": 135, "magnetic_order": "none"}, "notes_on_the_results": {"notes": ["A separate calculation of its harmonic spectrum, by frozen waves, found no imaginary mode at its own wavevectors."]}, "run_times": {"this_property": ["r²SCAN relaxation in a fixed cell, 3 runs (12 atoms, 250 k-points): from 8 s (2 steps) to 9 s (3 steps) on 16 vCPUs (AMD EPYC), summing to 26 s.", "r²SCAN DFPT Γ-point phonons with their ground state, 4 runs (12 atoms): from 37 s (5×5×5 k-mesh) to 91 s (432 k-points) on 16 vCPUs (AMD EPYC), summing to 5.0 min.", "Together these used 87 vCPU-minutes."]}}